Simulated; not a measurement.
{"formula": "Tl2ZnBr3Cl", "space_group": "P2_1/m", "property": "refractive index and optical absorption", "method": {"name": "r²SCAN with spin–orbit coupling, by independent particles, with the shift that would give HSE06's gap without the coupling, and without excitons, local fields or phonons", "program": "dft", "known_error": "In our tests it missed 15 measured gaps of compounds of Tl, Pb or Bi by 0.4 eV on average, mostly too low, and eight refractive indices were 4% too high."}, "notes": ["Each transition is smeared by 0.1 eV, which limits how well an onset is placed.", "In our tests on five halides of Tl or Pb, HSE06's gap with the coupling was 0.4 to 1.0 eV narrower than the measured one.", "The remaining notes are on the crystal's structure and ground state.", "Without spin–orbit coupling, the gap in r²SCAN+rVV10 of a halide of Tl or Pb is typically about 10% too narrow.", "With spin–orbit coupling a gap in r²SCAN+rVV10 is usually too narrow, so it needn't be nearer the real one than the gap without."], "values": {"refractive_index_at_long_wavelengths": 2.07, "electronic_permittivity": 4.27, "refractive_index_at_589_nm": 2.15, "refractive_index_at_589_nm_by_polarisation": {"along b": 2.11, "nearly perpendicular to the bc plane": 2.12, "at 4° from c": 2.21}, "birefringence_at_long_wavelengths": 0.09, "birefringence_at_589_nm": 0.105, "abbe_number": 17, "onset_of_direct_absorption_at_1_per_μm_eV": 3.91, "onset_above_band_gap_eV": 0.12, "onset_of_direct_absorption_at_10_per_μm_eV": 4.32, "direct_absorption_at_589_nm_per_μm": 0, "efficiency_of_an_ideal_solar_cell_0.5_μm_thick_by_direct_absorption_percent": 0.1}, "structure": {"cell": {"a": 6.816, "b": 7.292, "c": 9.29, "beta": 110.4}, "sites": [["Tl", "2e", 0.1965, 0.25, 0.034], ["Tl", "2e", 0.3024, 0.25, 0.5951], ["Zn", "2e", 0.7997, 0.25, 0.2126], ["Br", "2e", 0.5742, 0.25, 0.3595], ["Br", "4f", -0.0337, 0.4924, 0.7151], ["Cl", "2e", 0.6251, 0.25, 0.9559]], "relaxed_in": "r²SCAN+rVV10", "starting_structure": "a calculated one, made by putting other elements into a structure from the Materials Project or the Crystallography Open Database and relaxing it with the learned potential PET-OMat"}, "ground_state": {"method": "r²SCAN+rVV10", "program": "dft", "energy_above_hull_meV_per_atom": 9, "magnetic_order": "none"}, "notes_on_the_results": {"notes": ["Every transition is moved up by 0.46 eV, which without the coupling would make the least direct gap 4.28 eV, as in HSE06. The coupling narrows r²SCAN's least direct gap by 0.45 eV, to 3.38 eV, which the shift makes 3.83 eV. It narrows r²SCAN's band gap by 0.37 eV, and the same change turns the 4.16 eV in HSE06 into 3.79 eV.", "Some polarisation reaches 1 per μm at 3.84 eV, and at 3.98 eV all of them do, a spread of 0.14 eV. The first polarisation lies nearly perpendicular to the ab plane and the last along b, 90° apart.", "Up to 11 eV, the mean ε₂, smoothed by 0.1 eV, has peaks of 5.7 at 6.0 eV and 3.6 at 8.9 eV.", "Without the coupling, by the same functional and shift, absorption would reach 1 per μm at 4.33 eV, which is 0.17 eV above its band gap of 4.16 eV; the spread between polarisations would be 0.16 eV; the index at 589 nm would be 2.11; the Abbe number would be 20.2; a film's efficiency would be 0.0%."]}, "run_times": {"this_property": ["r²SCAN single point (14 atoms, 24 k-points): 13 s on 4 vCPUs (Intel Xeon).", "r²SCAN single point (14 atoms, 96 k-points): 8 s on 16 vCPUs (Intel Xeon).", "r²SCAN single point with band energies, 3 runs (14 atoms, 24 k-points): from 7 s (bands at 37 k-points) to 19 s (bands at 77 k-points) on 16 vCPUs (Intel Xeon), summing to 37 s.", "HSE06 single point with band energies (14 atoms, 18 k-points, bands at 11 k-points): 32 s on 16 vCPUs (Intel Xeon).", "r²SCAN+SOC single point with band energies (14 atoms, 24 k-points, with a search for the band edges over many further k-points): 18 s on 16 vCPUs (Intel Xeon).", "r²SCAN+SOC single point with independent-particle optics (14 atoms, 80 k-points, 640-point k-mesh for the optics, 284 bands): 16 min on 16 vCPUs (Intel Xeon).", "r²SCAN single point with independent-particle optics (14 atoms, 80 k-points, 640-point k-mesh for the optics, 142 bands): 73 s on 16 vCPUs (Intel Xeon).", "r²SCAN single point with independent-particle optics (14 atoms, 48 k-points, 24-point k-mesh for the optics, 142 bands, k·p interpolation between the k-points): 2.3 min on 4 vCPUs (Intel Xeon).", "Together these used 5.3 vCPU-hours."]}}